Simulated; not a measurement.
{"formula": "CaBi2O6", "space_group": "P4_2/mnm", "property": "surface energy and work function", "of": {"face": "(1 0 0)", "termination": "O, with 2 O at 0.58 Å and CaBi2 at 1.59 Å beneath it as cut"}, "method": {"name": "r²SCAN on a slab", "program": "dft", "known_error": "In our r²SCAN tests, work functions were 0.2 eV too low on average and up to 0.7 (37 faces of 16 crystals), and five elements' mean surface energies within 21% of measurement; compounds' are untested."}, "notes": ["The surface stress is rough: in our test on one face of a metal, it went from 0.8 to 1.9 N/m with the mesh and the thickness.", "The cut isn't flat, but goes round some atoms.", "The cut breaks 15.8 Bi–O (2.12 to 2.13 Å) bonds per nm², for the two new faces together.", "The slab is bare and stoichiometric. A learned potential (PET-OMat) chose its cut and starting positions, from which r²SCAN relaxed it. A reconstruction may have been missed, and no other thickness was tried.", "The values leave out spin–orbit coupling.", "The remaining notes are on the crystal's structure and ground state.", "The ground state's two gaps alone don't show whether spin–orbit coupling has inverted the bands."], "caution": "Some of these results are doubtful; see the notes after them.", "structure": {"cell": {"a": 5.013, "c": 10.111}, "sites": [["Ca", "2a", 0, 0, 0], ["Bi", "4e", 0, 0, 0.3328], ["O", "4f", 0.3178, 0.3178, 0], ["O", "8j", 0.2979, 0.2979, 0.3214]], "relaxed_in": "r²SCAN", "starting_structure": "a guess, made by putting other elements into another crystal's structure, and relaxing or resizing it with learned potentials", "slab": {"atoms": 54, "thickness_A": 15.0, "surface_cell": {"a": 5.01, "b": 10.11, "gamma": 90.0}}}, "values": {"surface_energy_J_per_m2": 0.72, "work_function_eV": 4.61, "tensile_surface_stress_averaged_over_directions_N_per_m": -0.6, "outer_atoms_move_out_from_slab_middle_A": {"O": 0.09}}, "ground_state": {"method": "r²SCAN", "program": "dft", "energy_above_hull_meV_per_atom": 55, "magnetic_order": "none"}, "notes_on_the_results": {"notes": ["Relaxing forms new O–O bonds of 1.38 Å.", "It moves O atoms by up to 2.1 Å, so the values are of a face that has rearranged, and may no longer end as it was cut.", "The crystal has no moments, but the slab lies lower with spin, which was started as parallel moments on the O atoms that had paired up. No other start was tried. It ends with a net moment of 1.0 μB. Within atomic spheres, the moments' sizes are 0.11 to 0.16 μB on 6 paired O.", "A third O lies 1.38 Å from each pair, which makes it an O₃ group.", "The remaining notes are on the crystal's structure and ground state.", "Another structure of this formula, one built by analogy with a form of SrBi₂O₆, in space group P-31m, lies 27 meV per atom below the crystal.", "In r²SCAN, a gap as narrow as this crystal's is often half the real one, or less."]}, "run_times": {"this_property": ["The learned potential PET-OMat, first guess at the structure, which DFT may not use (18 atoms): 10 s on 4 vCPUs (AMD EPYC).", "The learned potential PET-OMat, screening and relaxations of candidate slabs, 3 runs (at most 112 atoms): from 2.2 min (1 face) to 9.8 min (13 faces) on 16 vCPUs (AMD EPYC), summing to 15 min.", "r²SCAN relaxation in a fixed cell, 4 runs (32 k-points, cell with vacuum): from 72 s (54 atoms, 9 steps) to 4.3 min (72 atoms, 9 steps) on 16 vCPUs, summing to 10 min.", "r²SCAN single point, 2 runs (54 atoms, 32 k-points, cell with vacuum): 46 min and 78 min (spin-polarised) on 4 vCPUs (Intel Xeon).", "r²SCAN single point (54 atoms, 66 k-points, spin-polarised, cell with vacuum): 7.3 min on 16 vCPUs (Intel Xeon).", "r²SCAN relaxation in a fixed cell (54 atoms, 32 k-points, spin-polarised, cell with vacuum, 8 steps): 5.1 min on 16 vCPUs (Intel Xeon).", "r²SCAN single point, 6 runs: from 40 s (18 atoms, 858 k-points) to 4.9 min (72 atoms, 66 k-points, cell with vacuum) on 16 vCPUs (Intel Xeon), summing to 11 min.", "r²SCAN single point with band energies, 2 runs (54 atoms, 55 k-points, bands at 18 k-points, cell with vacuum): 46 s to 2.2 min each on 16 vCPUs.", "Together these used 22 vCPU-hours.", "These runs were for 4 cuts of its faces together."]}}